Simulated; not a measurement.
{"formula": "NbV2Ga3", "space_group": "Cmmm", "property": "plasma frequency and Fermi velocity", "method": {"name": "r²SCAN", "program": "The DFT code and BoltzTraP2 26.3.1", "known_error": "In our tests on 28 metals, its plasma frequencies missed the measured ones by 13% in the median and were mostly too high, most of all in the magnets Fe and FeSn, at 1.7 and 2.6 times the measured."}, "notes": ["BoltzTraP2 interpolated the bands from 1319 irreducible k-points. The sums over the Fermi surface are at 300 K, without spin–orbit coupling. The plasma frequency is Drude's, unscreened. All electrons are taken to have one mean free path λ, which isn't calculated. Correlations that make electrons heavier are left out.", "These are the figures of the magnetic order that is given, and can change much with that order."], "caution": "The crystal's structure or ground state is in some doubt; see the notes after the results.", "values": {"plasma_frequency_eV": 3.64, "rms_fermi_velocity_1e5_m_per_s": 4.1, "resistivity_times_mean_free_path_1e-16_ohm_m2": 16.6, "lowest_plasma_frequency_eV": 3.13, "highest_plasma_frequency_eV": 3.96, "resistivity_times_mean_free_path_along_best_axis_1e-16_ohm_m2": 14.0, "resistivity_times_mean_free_path_along_worst_axis_1e-16_ohm_m2": 22.1}, "structure": {"cell": {"a": 3.901, "b": 11.525, "c": 3.983}, "sites": [["Nb", "2a", 0, 0, 0], ["V", "4i", 0, 0.3243, 0], ["Ga", "2c", 0.5, 0, 0.5], ["Ga", "4j", 0, 0.1691, 0.5]], "relaxed_in": "r²SCAN", "starting_structure": "a calculated one from the Alexandria database"}, "ground_state": {"method": "r²SCAN", "program": "dft", "energy_above_hull_meV_per_atom": 56, "magnetic_order": "antiferromagnetic"}, "notes_on_the_results": {"notes": ["The plasma frequency is 3.96 eV along c, 3.77 along a and 3.13 along b, with a root mean square of 3.64. On their own k-mesh, these sums have 0.45 states per eV and atom at the Fermi level.", "The resistivity times λ is 14.0 × 10⁻¹⁶ Ω m² along c, 15.6 along a and 22.1 along b, with a harmonic mean of 16.6.", "The remaining notes are on the crystal's structure and ground state.", "Only some starts reach its moments, and DFT often gives such a metal moments that the real one lacks, so this one's may not be real."]}, "run_times": {"this_property": ["r²SCAN single point with band energies, 8 runs (12 atoms, 640 k-points, spin-polarised): from 13 s (bands at 76 k-points) to 84 s (bands at 659 k-points) on 16 vCPUs, summing to 6.3 min.", "BoltzTraP2, band interpolation and Boltzmann transport, 4 runs (12 atoms, 14 bands): from 7 s (76 irreducible k-points) to 19 s (1,319 irreducible k-points) on 4 vCPUs (AMD EPYC), summing to 43 s.", "Together these used 1.7 vCPU-hours."]}}